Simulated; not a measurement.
{"formula": "Ca2CuZn2P3", "space_group": "P6_3/mmc", "property": "point defect", "of": {"defect": "Li on Zn's site"}, "method": {"name": "HSE06 supercell at one k-point, with the atoms held where r²SCAN left them after a search in PBEsol, and corrected for its size", "program": "VASP 6.6.1, with our DFT code for the band gap and the permittivities, and pydefect 0.10.1 for the correction", "known_error": "Only two deep acceptors' levels were checked, which were 0.06 and 0.13 eV deeper than measured."}, "notes": ["Charges from +1 to −1 were calculated, in a supercell of 112 atoms whose images lie 10.6 Å apart. There, at one mean-value k-point, away from Γ, VASP relaxed eight defect structures with PBEsol, and then, with r²SCAN, the best at each charge that the defect held. A relaxation stops, often at its first step in the second functional, once it is predicted to gain under 4 meV more in the first or 8 meV in the second, and that gain is counted. One that runs out of steps may have up to 50 meV left. The size correction (after Kumagai and Oba) uses a static permittivity of 16 to 20 by axis."], "caution": "Some of these results are doubtful; see the notes after them.", "structure": {"cell": {"a": 4.015, "c": 21.465}, "sites": [["Ca", "4e", 0, 0, 0.1586], ["Cu", "2c", "1/3", "2/3", 0.25], ["Zn", "4f", "1/3", "2/3", 0.5424], ["P", "2d", "1/3", "2/3", 0.75], ["P", "4f", "1/3", "2/3", 0.0749]], "relaxed_in": "r²SCAN", "starting_structure": "a measured one from the Crystallography Open Database"}, "values": {"stable_charges": null, "transition_levels": null}, "ground_state": {"method": "r²SCAN", "program": "our DFT code", "energy_above_hull_meV_per_atom": 0, "magnetic_order": "none"}, "notes_on_the_results": {"notes": ["VASP then ran HSE06 on two of the defect's structures and on the perfect cell, with the atoms held. Those are the states that were stable in r²SCAN or might become so, and the hybrid hasn't tested any other charge. The valence-band top is the perfect cell's highest level, moved by r²SCAN's step from its k-point to the true top, and the gap of 0.9 eV is HSE06's by our DFT code.", "Its levels in HSE06 aren't settled, since not every run finished soundly.", "Counting from the valence-band top, the study from r²SCAN's energies, in the same gap, has (0/−1) shallow, about 0.016 eV from the valence-band top by a hydrogen-like model.", "These further numbers aren't settled. HSE06 has only a state at a charge of −1, and so no level.", "The remaining notes are on the crystal's structure and ground state.", "In r²SCAN, a gap as narrow as this crystal's is often half the real one, or less."]}, "run_times": {"this_property": ["Our DFT code, r²SCAN single point (16 atoms, 72 k-points): 12 s on 4 vCPUs (AMD EPYC).", "Our DFT code, HSE06 single point with band energies (16 atoms, 98 k-points, bands at 1 k-point): 2.2 min on 16 vCPUs (AMD EPYC).", "Our DFT code, r²SCAN single point with band energies (16 atoms, 98 k-points, bands at 4 k-points): 12 s on 4 vCPUs (AMD EPYC).", "Our DFT code, r²SCAN DFPT Γ-point phonons, permittivity and Born charges with their ground state (16 atoms, 162 k-points, further k-points of its own for the field's response): 1.8 min on 16 vCPUs (AMD EPYC).", "pydefect, finite-size charge corrections, 8 runs: 2 to 4 s each on 4 vCPUs, summing to 20 s.", "Its runs, timed or not, include those on the perfect crystal, and the semilocal search for the defect's structures."]}}